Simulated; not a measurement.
{"formula": "Rb2ThBr5Cl", "space_group": "I4mm", "property": "relaxed structure and formation energy", "method": {"name": "r²SCAN+rVV10", "program": "our DFT code"}, "notes": ["A learned potential took the relaxation's first steps, and DFT finished it. No distortion of lower symmetry was looked for, except any that an order of spins or orbitals brings, so the crystal may be unstable against one.", "The values with spin–orbit coupling rest on a further run, with no atom moved. All the others leave it out. In our tests on ThN and ThTe, the coupling raised the formation energy by 0.01 eV per atom in our DFT code, but by 0.06 and 0.03 in VASP.", "The hull is built from a list of measured and predicted phases of these elements, in the same method. Most of those were relaxed by a learned potential and then loosely by DFT, which in a few left the potential's cell as it was.", "In our tests the cohesive energies of Th to Cm missed by up to 1 eV per atom.", "A label such as Br1 counts that element's sites, in the structure's order.", "The formation energy is relative to bcc Rb, fcc Th, solid Br₂ and Cl₂ molecules.", "Our list of phases has no other structure of this formula, so none was compared.", "Thorium has no stable isotope, so this crystal is radioactive.", "The gap of a halide in r²SCAN+rVV10 is typically 25 to 35% too narrow, by our tests.", "With spin–orbit coupling a gap in r²SCAN+rVV10 is usually too narrow, so it needn't be nearer the real one than the gap without."], "values": {"formation_energy_eV_per_atom": -2.084, "energy_above_hull_meV_per_atom": 40, "cohesive_energy_eV_per_atom": 3.94, "band_gap_eV": 4.46, "gap_is_direct": true, "least_direct_gap_eV": 4.46, "density_g_per_cm3": 4.3, "volume_Å3_per_atom": 35.91, "magnetic_order": "none", "formation_energy_with_spin_orbit_eV_per_atom": -2.082, "band_gap_with_spin_orbit_eV": 4.34, "least_direct_gap_with_spin_orbit_eV": 4.34, "dimensions_of_bonding": 3, "is_polar": true, "nearest_neighbours_Å": {"Th–Cl": 2.66, "Th–Br": 2.82, "Rb–Br": 3.81}, "neighbours": {"Rb": "10 Br (4 at 3.81, 4 at 3.86 and 2 at 3.88 Å) and 2 Cl at 3.88 Å [RbBr₁₀Cl₂ cuboctahedron]", "Th": "1 Cl at 2.66 Å and 5 Br (1 at 2.82 and 4 at 2.83 Å) [ThClBr₅ octahedron]", "Br1": "1 Th at 2.82 Å and 4 Rb at 3.88 Å", "Br2": "1 Th at 2.83 Å and 4 Rb (2 at 3.81 and 2 at 3.86 Å)", "Cl": "1 Th at 2.66 Å and 4 Rb at 3.88 Å"}, "lowest_mixture_of_other_formulas": [{"formula": "Rb2ThBr6", "space_group": "C2/c", "share_of_atoms": 0.833, "formation_energy_eV_per_atom": -2.041, "structure_is_from": "our own calculations"}, {"formula": "Rb2ThCl6", "space_group": "C2/c", "share_of_atoms": 0.167, "formation_energy_eV_per_atom": -2.536, "structure_is_by_analogy": true}], "energy_above_that_mixture_meV_per_atom": 40}, "structure": {"cell": {"a": 7.766, "c": 10.719}, "sites": [["Rb", "4b", 0, 0.5, 0], ["Th", "2a", 0, 0, 0.2512], ["Br", "2a", 0, 0, 0.9883], ["Br", "8c", 0.2424, 0.2424, 0.7469], ["Cl", "2a", 0, 0, 0.4989]], "relaxed_in": "r²SCAN+rVV10", "before_relaxation": {"source": "a calculated one from the Alexandria database", "space_group": "I4mm", "cell": {"a": 8.036, "c": 11.141}, "sites": [["Rb", "4b", 0, 0.5, 0], ["Th", "2a", 0, 0, 0.247], ["Br", "2a", 0, 0, 0.992], ["Br", "8c", 0.2492, 0.2492, 0.744], ["Cl", "2a", 0, 0, 0.486]]}}, "notes_on_the_results": {"notes": ["No moments survive from a start with parallel spins.", "The band gap is direct, at Γ."], "on_the_method": {"known_error": "On compounds with a large volume per atom in our tests, it missed measured formation enthalpies by 0.06 eV per atom and volumes by 1.7% on average. Its competing phases and elements may have used any of our builds. Put on one zero, their energies agreed within 0.13 meV per atom in nine of ten, but about one magnetic run in fifty ended in another state."}}, "run_times": {"relaxation_and_ground_state": ["The learned potential PET-MAD, first guess at the structure, which DFT may not use (9 atoms): 17 s on 4 vCPUs (AMD EPYC).", "Our DFT code, r²SCAN+rVV10 single point, 2 runs (9 atoms, 3×3×3 k-mesh): 4 s and 9 s (spin-polarised) on 4 vCPUs (AMD EPYC).", "Our DFT code, r²SCAN+rVV10 relaxation (9 atoms, 3×3×3 k-mesh, 6 steps): 12 s on 4 vCPUs (AMD EPYC).", "Our DFT code, r²SCAN+rVV10 relaxation (9 atoms, 5×5×5 k-mesh, 2 steps): 7 s on 16 vCPUs (Intel Xeon).", "Our DFT code, r²SCAN+rVV10 single point with band energies, 2 runs (9 atoms, 3×3×3 k-mesh): 7 s (bands at 10 k-points) and 19 s (bands at 37 k-points) on 4 vCPUs.", "Our DFT code, r²SCAN+rVV10+SOC single point with band energies, 2 runs (9 atoms, 3×3×3 k-mesh): 9 s (bands at 8 k-points) and 10 s (with a search for the band edges over many further k-points) on 16 vCPUs (Intel Xeon).", "Together these used 11 vCPU-minutes."]}}